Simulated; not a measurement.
{"series": "The resistance of the (22-41) twin boundary in WC type conductors", "what_changes": "the conductor, and with it any crystal structure and the boundary's lowest form, such as which element lies on its plane", "about": "These values are gathered from the members' own records, and the series may have further members that aren't given here. A pair of members is compared in the methods that have both. The methods disagree on it if two put it in opposite orders, each by more than any stated margin, and it's otherwise too close to tell if one is within that margin. Signs are counted likewise. A percentage is null where the mean size is within the margin. Agreement between methods doesn't show that they're right.", "quantities": [{"quantity": "the specific resistance at 300 K, in fΩ m²", "methods_and_checks": [{"for": ["MoP (WC type)", "TaN (WC type)"], "about": "Landauer transmission from plane-wave DFT, in r²SCAN, PBEsol and LAK (the meta-GGA of Lebeda, Aschebrock and Kümmel), across one flat, ordered boundary that r²SCAN relaxed from potentials' proposals. The resistance leaves out the perfect crystals' ballistic one. We found no usable measurement of the resistance of a boundary or fault in such a compound. On elemental metals' clean boundaries this method missed its lab check, as in earlier studies, since real polycrystals resisted up to several times as much."}, {"for": ["WC (WC type)"], "about": "Landauer transmission from plane-wave DFT, in r²SCAN, PBEsol, LAK (the meta-GGA of Lebeda, Aschebrock and Kümmel) and PBEsol+SOC (with spin–orbit coupling), across one flat, ordered boundary that r²SCAN relaxed from potentials' proposals. The resistance leaves out the perfect crystals' ballistic one. We found no usable measurement of the resistance of a boundary or fault in such a compound. On elemental metals' clean boundaries this method missed its lab check, as in earlier studies, since real polycrystals resisted up to several times as much."}], "members": [{"member": "MoP (WC type)", "r²SCAN": 3.59, "PBEsol": 3.29, "LAK": 3.86}, {"member": "TaN (WC type)", "note": "In r²SCAN, PBEsol and LAK: a crystal has few channels. ", "r²SCAN": 61.0, "PBEsol": 59.1, "LAK": 70.6}, {"member": "WC (WC type)", "r²SCAN": 13.9, "PBEsol": 12.0, "LAK": 16.0, "PBEsol+SOC": 11.4}], "agreement": {"margin": 0.02, "all methods": {"on_each_member's_sign": {"agree": 3, "disagree": 0}, "on_each_pair's_order": {"agree": 3, "disagree": 0}}, "PBEsol against r²SCAN": {"on_each_member's_sign": {"agree": 3, "disagree": 0}, "on_each_pair's_order": {"agree": 3, "disagree": 0}, "mean_difference": -1.37, "mean_absolute_difference_as_percent_of_the_mean_size": 5.2, "mean_absolute_difference_in_changes_between_members_as_percent_of_their_mean_size": 2.8}, "LAK against r²SCAN": {"on_each_member's_sign": {"agree": 3, "disagree": 0}, "on_each_pair's_order": {"agree": 3, "disagree": 0}, "mean_difference": 3.99, "mean_absolute_difference_as_percent_of_the_mean_size": 15.3, "mean_absolute_difference_in_changes_between_members_as_percent_of_their_mean_size": 16.3}}}]}